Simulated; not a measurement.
{"formula": "RhPtCuSn", "space_group": "F-43m", "property": "orbital make-up of the electronic states", "method": {"name": "r²SCAN, with Löwdin's projections of the states", "program": "our DFT code", "known_error": "In our tests on 61 crystals, our DFT code and VASP agreed within 0.05 eV on a centre and 1 point on a share nine times in ten, but another choice of orbitals often changes a share by 10 to 60% of itself, and typically moves a centre by 0.1 eV, or by 0.3 for an early metal's d and 0.7 for a metal's p."}, "notes": ["Our DFT code projects the states on free atoms' orbitals, made orthogonal by Löwdin's method, and our own script averages over energy, so counts and shares are approximate.", "A shell's centre is the mean energy of the middle 80% of its filled states, over all its element's atoms, and its marks are the means around their 10% and 90% points. Its count includes its share of the bonds, so a formally empty shell has one too.", "Energies are from the Fermi level, and states are counted down to −12 eV, or −17 for Sn 5s and Sn 5p. A shell may have gaps between its marks, so its centre is a mean and needn't be a level. Weight in a distant band can pull a mark far out, and the centre too.", "Densities of states are of both spins, and are converged to about 5%, except beside narrow peaks and in dips. Those at the Fermi level are averaged over about 0.1 eV, so beside a steep edge they take in its tail.", "The rest of the states lies in shells that aren't named, such as most elements' outer s, or in no orbital, as between the atoms. Most metals' empty p shells aren't projected on, so their neighbours' counts and shares take in part of that weight.", "These states are calculated without spin–orbit coupling, which would split Pt 5d and Sn 5p."], "values": {"filled_shells": {"Rh 4d": {"electrons_per_atom": 8.6, "centre_eV": -2.57, "lower_mark_eV": -5.2, "upper_mark_eV": -1.0}, "Pt 5d": {"electrons_per_atom": 9.1, "centre_eV": -3.95, "lower_mark_eV": -5.8, "upper_mark_eV": -1.7}, "Cu 3d": {"electrons_per_atom": 9.8, "centre_eV": -2.65, "lower_mark_eV": -4.3, "upper_mark_eV": -1.4}, "Sn 5s": {"electrons_per_atom": 1.3, "centre_eV": -9.05, "lower_mark_eV": -10.5, "upper_mark_eV": -3.9}, "Sn 5p": {"electrons_per_atom": 2.7, "centre_eV": -4.86, "lower_mark_eV": -7.0, "upper_mark_eV": -1.6}}, "states_at_the_fermi_level_per_eV_per_atom": 0.67, "mean_states_per_eV_per_atom_in_ranges_from_the_fermi_level": {"−1.5 to 0 eV": 0.8, "−0.3 to 0 eV": 0.46, "0 to 0.3 eV": 0.55, "0 to 1.5 eV": 0.4}, "shares_at_the_fermi_level_percent": {"Rh 4d": 46, "Pt 5d": 19, "Sn 5p": 17, "Cu 3d": 4, "Sn 5s": 2, "the rest": 13}, "states_at_the_fermi_level_per_eV_per_atom_of_its_element": {"Rh 4d": 1.24, "Pt 5d": 0.51, "Cu 3d": 0.1, "Sn 5s": 0.042, "Sn 5p": 0.46}}, "structure": {"cell": {"a": 6.226}, "sites": [["Rh", "4a", 0, 0, 0], ["Pt", "4b", 0.5, 0.5, 0.5], ["Cu", "4c", 0.25, 0.25, 0.25], ["Sn", "4d", 0.75, 0.75, 0.75]], "relaxed_in": "r²SCAN", "starting_structure": "a calculated one from the Alexandria database"}, "ground_state": {"method": "r²SCAN", "program": "our DFT code", "energy_above_hull_meV_per_atom": 53, "magnetic_order": "none"}, "notes_on_the_results": {"notes": ["Within 1.5 eV of the Fermi level the density of states, per eV and atom and averaged over about 0.1 eV, is highest (1.90) at −1.35 eV. It stays above half of that from −1.68 to −1.02 eV, which reaches beyond those 1.5 eV. Within 1.5 eV of the Fermi level it is lowest (0.19) at −0.45 eV."]}, "run_times": {"this_property": ["Our DFT code, r²SCAN single point with density of states (4 atoms, 10×10×10 k-mesh, 18×18×18 k-mesh for the density of states): 20 s on 4 vCPUs (AMD EPYC)."]}}